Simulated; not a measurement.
{"material": "amorphous SiO₂/largely crystalline HfO₂ with an oxide layer of 75% Ac and 25% Sr", "family": "dipole layers between amorphous silica and largely crystalline hafnia", "design": {"dopant": "Ac", "codopant": "Sr", "share": 25}, "added_cations_1e14_per_cm2": {"Ac": 5.44, "Sr": 1.81}, "method": "Learned potentials made this structure. NEP89 quenched the two films, and PET-MAD relaxed them, and then, with every mass set to 25 u, melted the middle of the stack at 5000 K, held it at 3200 K for 4.5 ps, cooled it to 1400 K in 9 ps and then to 100 K, and relaxed it. r²SCAN at 500 eV (PAW, Γ point, dipole correction) then relaxed it for up to 12 steps, towards 0.12 eV/Å. Atoms tagged 0 stayed where the potentials put them, and those tagged 2 moved as one body. The undoped stacks' and crystalline oxides' values were calculated beforehand in the DFT code, with the same PAW files. A threshold shift is the vacuum step of a blank, which is the same stack with a layer of HfO₂, less this stack's.", "check_against_measurements": "This method missed its check: for six elements, differences between mean shifts were 0.32 V off, where 0.25 was allowed and predicting no change gives 0.44. That supports a large change's direction, and not its size. The other quantities are unchecked. No measured shift was compared for Ac. Measured with Sr alone, in other stacks: the most negative of five caps of unknown dose (Kirsch et al., Applied Physics Letters, 2008), whose shifts were 0.25 to 0.6 V in size (Sivasubramani et al., VLSI Symposium 2007).", "limits": "There is no silicon channel, gate metal or fixed charge, and the layer was put at the interface by hand. The potentials have no explicit long-range electrostatics. PET-MAD's energies favour large dipoles more than r²SCAN's do, so it probably exaggerates differences between layers. The slab's free faces can set its gap. The melt's height is fixed by an assumed volume for each oxide, which the added thickness mostly repeats.", "note": "This is one small glass. Its step scatters from glass to glass by 0.6 to 1.2 V, depending on the layer, so only the mean of many is a prediction. A state's shares are as the DFT code divides it among the atoms, and another division would give other shares.", "zero_of_the_shifts": "The blank only adds HfO₂ to HfO₂, which should shift nothing, yet its vacuum step lies 0.26 ± 0.05 V from that of the stack with no layer, for an unknown cause. So the zero of these shifts is unsure by about that much, and those from the blank were mostly more negative than the measured ones.", "threshold_shift_of_all_cells_V": {"mean": -0.721, "standard_error": 0.079, "cells": 128, "mean_from_the_stack_with_no_layer": -0.456}, "r2SCAN": {"vacuum_step_hafnia_less_silica_eV": -0.402, "slab_gap_eV": 4.215, "highest_filled_state_shares": {"Si": 0.0, "O": 0.93, "Hf": 0.01, "Ac": 0.05, "Sr": 0.0}, "lowest_empty_state_shares": {"Si": 0.11, "O": 0.67, "Hf": 0.1, "Ac": 0.1, "Sr": 0.02}, "threshold_shift_V": -1.515, "largest_force_left_eV_per_angstrom": 0.105, "dopants": {"Ac": {"effective_coordination_number": 5.47, "oxygen_bond_angstrom": 2.547, "share_of_its_oxygens_on_Si": 0.52, "share_of_its_oxygens_on_Hf": 0.48}, "Sr": {"effective_coordination_number": 6.82, "oxygen_bond_angstrom": 2.639, "share_of_its_oxygens_on_Si": 0.33, "share_of_its_oxygens_on_Hf": 0.67}}, "Si_O_Si_bridges": 41, "oxygens_on_one_Si": 14, "O_O_bonds": 0}, "structure_from_the_learned_potentials": {"cell_angstrom": [10.5, 10.5, 30.0], "elements": "Si Si O O Si O Si O O O O O Si O O O Si O O O O Si O O Si O O O O O Si O O O O O O Si O O Si O O O Si O O O O O O Si O Si O O O Si O Si Si O Si Si Si Si Si O Si O Si O O O O Hf O Hf O O Hf O O Hf Hf Hf O Hf Hf O Hf O O O O O O O O Hf Hf O O O Hf Hf O Hf O O O O O Hf O O Hf Hf O O O Hf O O O O O Hf O O O Hf Hf O O O O Hf Hf Hf O O O O O O Ac O O Ac Ac O O O O O Ac Sr Ac O Sr O Ac", "tags": "1110110010101001010011110011100110001110111001110010000001111010000001102221222211111211211112222121222122122211211222111121112111222122112121211111111111111111111", "positions_angstrom": [[9.118, 6.66, 11.727], [2.645, 6.247, 14.198], [9.494, 7.418, 10.302], [8.092, 8.083, 7.926], [0.317, 3.134, 9.21], [5.868, 8.864, 12.704], [3.524, 4.917, 7.952], [3.116, 3.634, 7.007], [4.32, 9.753, 10.88], [4.098, 6.416, 5.46], [7.808, 2.289, 12.557], [0.769, 2.7, 6.031], [7.479, 9.053, 12.979], [2.774, 8.664, 6.43], [2.64, 6.227, 7.593], [7.48, 1.4, 10.016], [5.498, 5.743, 6.092], [1.369, 5.562, 14.945], [1.29, 6.825, 5.504], [4.812, 10.078, 6.024], [2.101, 0.547, 10.681], [4.906, 3.522, 10.09], [9.474, 6.181, 15.937], [4.628, 3.474, 11.692], [6.309, 0.128, 6.218], [5.06, 5.32, 7.599], [2.144, 8.503, 9.986], [2.083, 2.895, 12.064], [3.666, 4.489, 9.531], [6.863, 2.955, 7.661], [2.055, 2.389, 6.987], [5.064, 2.108, 9.323], [0.452, 1.192, 12.94], [10.346, 6.828, 7.845], [1.585, 2.335, 8.545], [8.13, 5.674, 8.939], [9.931, 9.442, 15.599], [7.366, 1.073, 11.584], [8.07, 10.164, 11.953], [6.619, 6.899, 6.036], [0.549, 5.792, 16.352], [10.451, 6.081, 12.368], [5.822, 0.926, 12.262], [3.594, 10.123, 8.459], [2.75, 7.057, 6.199], [8.21, 5.306, 11.489], [6.042, 6.525, 10.745], [3.676, 10.385, 13.454], [6.418, 1.572, 5.459], [9.166, 7.465, 5.604], [0.654, 4.61, 9.72], [3.431, 10.082, 6.853], [10.021, 4.987, 6.094], [7.791, 7.989, 6.319], [2.642, 0.963, 6.489], [6.151, 4.342, 5.485], [6.517, 0.387, 7.803], [1.205, 1.528, 11.572], [8.229, 7.63, 12.683], [2.988, 9.848, 9.954], [3.398, 3.515, 12.773], [9.66, 3.036, 8.014], [7.092, 5.488, 10.212], [9.029, 7.041, 8.766], [10.364, 6.546, 6.234], [6.956, 3.012, 6.028], [6.589, 1.735, 8.689], [8.534, 3.008, 5.632], [9.867, 3.431, 6.439], [6.749, 4.31, 14.182], [4.772, 10.072, 12.382], [7.341, 9.453, 5.766], [6.068, 7.378, 24.535], [8.46, 9.127, 22.528], [3.26, 0.377, 24.482], [5.797, 4.246, 19.014], [5.739, 2.128, 22.724], [9.877, 0.374, 23.013], [6.067, 0.378, 24.535], [3.21, 9.129, 22.526], [0.472, 4.091, 19.115], [9.739, 0.425, 20.796], [6.734, 6.14, 19.461], [3.59, 2.14, 20.375], [0.562, 0.103, 19.109], [7.211, 9.127, 24.112], [4.76, 2.43, 18.759], [8.599, 2.069, 20.28], [4.626, 7.378, 23.008], [2.255, 7.579, 13.399], [0.192, 7.418, 19.079], [1.386, 5.928, 19.837], [4.824, 9.135, 18.938], [5.739, 5.627, 22.723], [3.21, 2.129, 22.526], [0.818, 0.374, 24.538], [3.21, 5.631, 22.526], [6.817, 4.097, 17.291], [8.508, 3.879, 24.487], [7.828, 4.828, 15.82], [1.963, 5.625, 24.113], [6.067, 3.879, 24.537], [0.488, 9.126, 22.725], [3.912, 9.384, 16.326], [7.212, 5.627, 24.113], [1.963, 2.125, 24.113], [3.975, 6.401, 15.067], [7.212, 2.127, 24.114], [0.818, 3.876, 24.541], [3.258, 3.877, 24.481], [4.198, 5.481, 18.635], [4.065, 7.355, 20.868], [8.46, 2.129, 22.529], [3.477, 9.272, 20.353], [9.714, 9.108, 18.544], [3.26, 7.378, 24.484], [9.875, 7.375, 23.013], [4.626, 3.879, 23.009], [2.182, 3.543, 19.969], [9.752, 3.898, 20.833], [0.912, 0.523, 17.203], [3.23, 5.555, 20.395], [0.488, 5.626, 22.726], [6.978, 6.687, 15.59], [1.624, 8.778, 19.596], [9.444, 7.304, 20.776], [0.487, 2.126, 22.728], [6.089, 2.465, 13.911], [1.059, 7.087, 17.18], [9.524, 5.622, 18.777], [0.819, 7.375, 24.538], [1.964, 9.124, 24.112], [9.875, 3.875, 23.014], [10.076, 2.202, 18.825], [8.509, 7.378, 24.488], [8.509, 0.376, 24.486], [4.607, 0.408, 20.95], [8.34, 5.541, 20.415], [4.627, 0.379, 23.01], [8.418, 8.227, 15.988], [5.738, 9.128, 22.722], [0.722, 4.399, 17.152], [8.46, 5.63, 22.528], [6.611, 1.54, 15.472], [4.089, 2.853, 14.054], [0.032, 2.247, 10.603], [1.988, 9.624, 15.067], [7.17, 9.0, 17.269], [3.031, 5.116, 12.959], [4.966, 7.375, 17.16], [9.871, 3.576, 12.993], [6.42, 4.044, 10.004], [7.557, 9.327, 14.533], [7.288, 3.678, 20.25], [9.152, 3.34, 15.228], [4.565, 3.994, 20.883], [1.825, 6.417, 10.791], [5.734, 6.361, 13.205], [9.211, 1.156, 16.511], [7.58, 1.015, 18.928], [7.69, 9.145, 20.038], [2.353, 0.652, 19.835], [5.451, 0.475, 17.416]]}, "structure_after_r2SCAN": {"cell_angstrom": [10.5, 10.5, 30.0], "elements": "Si Si O O Si O Si O O O O O Si O O O Si O O O O Si O O Si O O O O O Si O O O O O O Si O O Si O O O Si O O O O O O Si O Si O O O Si O Si Si O Si Si Si Si Si O Si O Si O O O O Hf O Hf O O Hf O O Hf Hf Hf O Hf Hf O Hf O O O O O O O O Hf Hf O O O Hf Hf O Hf O O O O O Hf O O Hf Hf O O O Hf O O O O O Hf O O O Hf Hf O O O O Hf Hf Hf O O O O O O Ac O O Ac Ac O O O O O Ac Sr Ac O Sr O Ac", "tags": "1110110010101001010011110011100110001110111001110010000001111010000001102221222211111211211112222121222122122211211222111121112111222122112121211111111111111111111", "positions_angstrom": [[9.134, 6.648, 11.692], [2.758, 6.239, 14.01], [9.482, 7.439, 10.284], [8.092, 8.083, 7.926], [0.314, 3.114, 9.221], [5.941, 8.849, 12.676], [3.524, 4.917, 7.952], [3.116, 3.634, 7.007], [4.332, 9.608, 10.84], [4.098, 6.416, 5.46], [7.873, 2.229, 12.473], [0.769, 2.7, 6.031], [7.556, 9.073, 12.883], [2.774, 8.664, 6.43], [2.64, 6.227, 7.593], [7.552, 1.43, 9.944], [5.498, 5.743, 6.092], [1.457, 5.576, 14.718], [1.29, 6.825, 5.504], [4.812, 10.078, 6.024], [2.201, 0.569, 10.661], [4.906, 3.486, 10.063], [9.616, 6.167, 15.775], [4.65, 3.328, 11.644], [6.309, 0.128, 6.218], [5.06, 5.32, 7.599], [2.05, 8.548, 9.893], [2.096, 2.867, 12.073], [3.668, 4.466, 9.52], [6.863, 2.955, 7.661], [2.055, 2.389, 6.987], [5.066, 2.08, 9.283], [0.493, 1.113, 12.909], [10.346, 6.828, 7.845], [1.585, 2.335, 8.545], [8.13, 5.674, 8.939], [10.124, 9.376, 15.439], [7.432, 1.034, 11.496], [8.124, 10.103, 11.763], [6.619, 6.899, 6.036], [0.703, 5.82, 16.158], [10.459, 6.063, 12.327], [5.882, 0.867, 12.122], [3.594, 10.123, 8.459], [2.75, 7.057, 6.199], [8.188, 5.323, 11.456], [6.009, 6.525, 10.67], [3.766, 10.41, 13.376], [6.418, 1.572, 5.459], [9.166, 7.465, 5.604], [0.618, 4.584, 9.744], [3.431, 10.082, 6.853], [10.021, 4.987, 6.094], [7.791, 7.989, 6.319], [2.642, 0.963, 6.489], [6.151, 4.342, 5.485], [6.517, 0.387, 7.803], [1.25, 1.476, 11.564], [8.27, 7.621, 12.658], [2.991, 9.819, 9.942], [3.447, 3.458, 12.741], [9.66, 3.036, 8.014], [7.076, 5.485, 10.189], [9.029, 7.041, 8.766], [10.364, 6.546, 6.234], [6.956, 3.012, 6.028], [6.589, 1.735, 8.689], [8.534, 3.008, 5.632], [9.867, 3.431, 6.439], [6.848, 4.276, 14.008], [4.834, 10.029, 12.306], [7.341, 9.453, 5.766], [6.398, 7.432, 24.34], [8.791, 9.181, 22.333], [3.591, 0.431, 24.288], [6.092, 4.308, 18.889], [6.069, 2.182, 22.529], [10.208, 0.428, 22.818], [6.398, 0.432, 24.341], [3.541, 9.183, 22.331], [0.787, 4.144, 18.914], [10.119, 0.516, 20.626], [7.049, 6.204, 19.328], [3.89, 2.191, 20.181], [0.896, 0.157, 18.905], [7.542, 9.181, 23.918], [5.068, 2.514, 18.603], [8.943, 2.108, 20.071], [4.956, 7.432, 22.814], [2.398, 7.514, 13.109], [0.494, 7.49, 18.881], [1.707, 5.988, 19.581], [5.228, 9.125, 18.838], [6.069, 5.681, 22.528], [3.54, 2.183, 22.331], [1.149, 0.428, 24.344], [3.54, 5.685, 22.332], [6.99, 4.219, 17.121], [8.839, 3.933, 24.292], [7.966, 4.832, 15.608], [2.294, 5.679, 23.919], [6.398, 3.933, 24.342], [0.819, 9.18, 22.531], [4.123, 9.392, 16.286], [7.543, 5.681, 23.919], [2.294, 2.179, 23.918], [4.036, 6.47, 14.932], [7.543, 2.181, 23.919], [1.148, 3.93, 24.346], [3.589, 3.931, 24.287], [4.492, 5.528, 18.489], [4.358, 7.395, 20.699], [8.79, 2.183, 22.334], [3.809, 9.313, 20.159], [10.02, 9.198, 18.422], [3.59, 7.432, 24.29], [10.206, 7.429, 22.819], [4.957, 3.933, 22.814], [2.482, 3.595, 19.81], [10.091, 3.95, 20.644], [1.156, 0.512, 16.987], [3.515, 5.6, 20.218], [0.818, 5.68, 22.532], [7.123, 6.705, 15.319], [1.953, 8.825, 19.392], [9.782, 7.346, 20.591], [0.818, 2.18, 22.534], [6.147, 2.446, 13.781], [1.217, 7.157, 16.921], [9.829, 5.674, 18.589], [1.15, 7.429, 24.343], [2.295, 9.178, 23.918], [10.206, 3.929, 22.82], [10.39, 2.251, 18.616], [8.839, 7.432, 24.293], [8.84, 0.43, 24.291], [4.92, 0.465, 20.765], [8.672, 5.588, 20.226], [4.958, 0.433, 22.816], [8.597, 8.199, 15.734], [6.069, 9.182, 22.528], [0.998, 4.458, 16.961], [8.79, 5.684, 22.334], [6.745, 1.581, 15.333], [4.146, 2.846, 14.034], [0.066, 2.177, 10.581], [2.113, 9.557, 15.045], [7.48, 8.988, 17.099], [3.182, 5.08, 12.83], [5.232, 7.378, 16.992], [9.938, 3.565, 12.876], [6.408, 4.036, 9.983], [7.752, 9.471, 14.394], [7.637, 3.722, 20.043], [9.277, 3.348, 15.123], [4.88, 4.046, 20.715], [1.879, 6.46, 10.786], [5.807, 6.349, 13.134], [9.345, 1.086, 16.365], [7.91, 1.044, 18.742], [7.918, 9.149, 19.776], [2.762, 0.685, 19.489], [5.641, 0.503, 17.297]]}, "run_times": ["melt and quench of 2 cells with the learned potential PET-MAD, 64 runs (163 atoms): 2,123 to 6,211 s each on 4 vCPUs (AMD EPYC, Intel Xeon).", "r²SCAN relaxation, 128 runs (163 atoms): 343 to 2,501 s each on 16 vCPUs (AMD EPYC, Intel Xeon).", "HSE06 single point, 4 runs (163 atoms): 776 to 2,224 s each on 16 vCPUs (AMD EPYC, Intel Xeon)."]}